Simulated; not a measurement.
{"formula": "BaGa2As2", "space_group": "P2_1/c", "property": "point defect", "of": {"defect": "Ga vacancy", "site": ["Ga", "4e", 0.4378, 0.0137, 0.7593]}, "method": {"name": "r²SCAN+rVV10 supercell at one k-point, searched from several starting structures in PBEsol, corrected for its size, and set against HSE06's band edges", "program": "VASP 6.6.1, with our DFT code for the band edges and the permittivity, and pydefect 0.10.1 for the correction", "known_error": "This sort of defect wasn't checked systematically, but donors' levels deeper than 0.1 eV were 0.4 eV from measured ones on average, and anion vacancies' 0.6 eV; formation energies were 0.5 eV off for Schottky and Frenkel pairs, nearly all in halides, and a like calculation of neutral oxygen vacancies was 0.8 eV off."}, "notes": ["Charges from +3 to −3 were calculated, in a supercell of 60 atoms whose images lie 9.9 Å apart. There, at one mean-value k-point, away from Γ, VASP relaxed 24 defect structures with PBEsol, and then, with r²SCAN+rVV10, the best at each charge that the defect held. A relaxation stops, often at its first step in the second functional, once it is predicted to gain under 4 meV more in the first or 8 meV in the second, and that gain is counted. One that runs out of steps may have up to 50 meV left. The size correction (after Kumagai and Oba) uses a static permittivity of 18 to 21 by axis. Of two sites it is on the one that is lowest at a charge of +1, by 0.44 eV in PBEsol. Its other charges were started only there, and on another site its levels may differ.", "Two or more of the vacancy's holes can bond the anions around it in many ways, and the search began from few of those. In our tests on cations' vacancies a wider one lowered some states by over 1 eV, and changed the stable charges of 25 of 38, mostly by adding a positive one low in the gap. So at the charges that hold that many holes the energy may be too high, and a stable charge or a level may be missing or wrong. Whether a charge more positive than 0 is stable isn't known, since that turns on an energy that this method can't give.", "The remaining notes are on the crystal's structure and ground state.", "The gap in r²SCAN+rVV10 is typically 20 to 30% too narrow, by our tests."], "caution": "Some of these results are doubtful; see the notes after them.", "structure": {"cell": {"a": 7.475, "b": 9.888, "c": 7.627, "beta": 115.39}, "sites": [["Ba", "4e", 0.0867, 0.1009, 0.2808], ["Ga", "4e", 0.4378, 0.0137, 0.7593], ["Ga", "4e", 0.4446, 0.7101, 0.8691], ["As", "4e", 0.2351, 0.6805, 0.0488], ["As", "4e", 0.2881, 0.1106, 0.9695]], "relaxed_in": "r²SCAN+rVV10", "starting_structure": "a measured one from the Crystallography Open Database"}, "values": {"host_band_gap_eV": 1.73, "stable_charges": null, "transition_levels": [{"charges": "0/-1", "above_valence_band_eV": null, "below_conduction_band_eV": null}, {"charges": "-1/-3", "above_valence_band_eV": 1.04, "below_conduction_band_eV": 0.7}], "formation_energy_with_fermi_level_at_valence_band_top_eV": {"0": null, "-1": 2.3, "-2": 3.34, "-3": 4.37}, "formation_energy_with_fermi_level_in_mid_gap_eV": 1.44, "growth_for_these_energies": {"favours_the_defect": "most", "chemical_potentials_from_elements_at_0_K_eV": {"Ga": -0.33}, "in_equilibrium_with": ["solid GaAs from the Materials Project", "solid Ba₇Ga₄As₉ from the Materials Project"]}, "opposite_growth": {"chemical_potentials_from_elements_at_0_K_eV": {"Ga": -0.08}, "in_equilibrium_with": ["solid GaAs from the Materials Project", "solid BaGa₄ from the Materials Project"], "adds_to_formation_energy_eV": 0.25}, "capture_of_a_carrier": {"charge_before": -3, "captures": "hole", "zero_phonon_line_eV": 1.03, "relaxation_energy_eV": 0.31, "mean_phonon_energy_meV": 14, "huang_rhys_factor": 21.8, "classical_barrier_to_nonradiative_capture_eV": 0.41, "emission_peak_if_radiative_eV": 0.72, "emission_width_at_300_K_eV": 0.3}}, "ground_state": {"method": "r²SCAN+rVV10", "program": "our DFT code", "energy_above_hull_meV_per_atom": 0, "magnetic_order": "none"}, "notes_on_the_results": {"notes": ["Aligned by the mean electrostatic potential, HSE06's valence-band top lies 0.13 eV below r²SCAN+rVV10's, and its conduction-band bottom 0.15 eV above r²SCAN+rVV10's, whose gap is 1.45 eV with the supercell's settings. Unless it is said below, a deep level stays put while those edges move, so its depth changes by that edge's shift.", "The level (0/−1) isn't settled: at a charge of 0, the search for a trapped hole found only one that is spread over many atoms, whose depth this method can't give. Whatever that state's energy, the charges +1 and −1 cross 0.42 eV above the valence-band top and 1.31 eV below the conduction-band bottom, so the acceptor level is at least that deep. The level (−1/−3) takes more than one electron at once, but there the charge −2 lies 0.01 eV higher, so near that a negative U isn't shown.", "At a charge of +1, its nearest Ga (at first 2.50 Å away) moves about 0.55 Å outwards, and its 3 nearest As (at first 2.51 to 2.54 Å away) move by up to 0.2 Å outwards and 0.7 Å inwards, and two As have formed a bond of 2.51 Å. At a charge of −1, one Ga atom nearby moves 2.3 Å, into the empty site (so that the vacancy is then on that atom's site), and then has 4 As at 2.48 to 2.68 Å. At a charge of −3, one Ga atom nearby moves 1.7 Å, to lie between two empty sites, and then has 3 As at 2.75 to 2.83 Å.", "At a charge of −3 the defect can capture a hole from the valence-band top, which frees 1.03 eV. The atoms then move, by 5.5 amu^½ Å in mass-weighted distance, and give 0.31 eV to phonons, so the emission peaks at 0.72 eV. Of that relaxation, 0.07 eV is the correction for the cell's size, mostly for the ions' polarisation beyond it. The motion and its forces are only those within the cell. By the forces that set off that motion, the phonons' mean energy is 14 meV, and so the Huang–Rhys factor is 22. That makes the band 0.16 eV wide at half its height in the cold, and 0.30 eV at 300 K. The two states' parabolas cross 0.41 eV up, which is the classical barrier to capture without light. Any error in HSE06's gap passes into these energies. This capture is at the level (−2/−3), 1.03 eV above the valence-band top and 0.70 eV below the conduction-band bottom. That isn't among the levels above, since the state at a charge of −2 misses being stable by 0.01 eV where it comes nearest. In that state, with one unpaired electron and 48% of the atoms' spin on one Ga and one As, one Ga atom nearby moves 2.1 Å, into the empty site (so that the vacancy is then on that atom's site), and then has 4 As at 2.57 to 2.97 Å. Stiff modes rule the phonons' mean energy, so the Huang–Rhys factor is a lower bound. In our tests in GaN, this method's emission peaks were 0.15 to 0.9 eV too low.", "These further numbers aren't settled. A state at a charge of 0 isn't counted, since a carrier might trap itself more deeply. If it is counted, then by r²SCAN+rVV10's own states, at +1, 0, −1, −2 and −3, the metastable (0/−1) lies 0.20 eV above the valence-band top.", "These numbers aren't settled, and are only for information. The charges that came out stable are +1, −1 and −3. With the Fermi level at the valence-band top, the formation energy came out at 1.46 eV at a charge of +1 and 2.28 eV or less at 0. A bound isn't a run's energy, but that of the next charge with a weakly bound carrier added. Counted from the valence-band top, the runs put the level (+1/−1) at 0.42 eV.", "With the Fermi level less than 0.27 eV below the conduction-band bottom its energy is below zero, so it would form until it had pushed the Fermi level back.", "At a charge of −1 the vacancy has moved from the site that is named to a neighbouring one, which may be of another kind. Only the nearest neighbours are listed, so longer bonds may be left out.", "The remaining notes are on the crystal's structure and ground state.", "Learned potentials relaxed some other structures of this formula and put them higher, and DFT didn't calculate them, so one may still be lower."]}, "run_times": {"this_property": ["Our DFT code, r²SCAN single point, 2 runs (20 atoms): 14 s (3×3×3 k-mesh) and 37 s (90 k-points) on 4 vCPUs.", "Our DFT code, r²SCAN single point with band energies, 4 runs (20 atoms): from 20 s (3×3×3 k-mesh, bands at 26 k-points) to 63 s (3×3×3 k-mesh, bands at 44 k-points) on 4 vCPUs, summing to 2.4 min.", "Our DFT code, r²SCAN single point with band energies, 2 runs (20 atoms, 3×3×3 k-mesh): 9 s (bands at 17 k-points) and 13 s (bands at 44 k-points) on 16 vCPUs (AMD EPYC).", "Our DFT code, HSE06 single point with band energies (20 atoms, 3×3×3 k-mesh, bands at 4 k-points): 3.0 min on 32 vCPUs (AMD EPYC).", "Our DFT code, r²SCAN DFPT Γ-point phonons, permittivity and Born charges with their ground state (20 atoms, 45 k-points, 144-point k-mesh for the density and further k-points of its own for the field's response): 14 s on one H100 GPU.", "pydefect, finite-size charge corrections, 27 runs: 2 to 3 s each on 4 vCPUs (AMD EPYC), summing to 74 s.", "Its runs, timed or not, include those on the perfect crystal, and any on an element, but not those behind its hull of competing phases."]}}